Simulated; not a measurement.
{"formula": "SnTe", "space_group": "Fm-3m", "property": "relaxed structure and ground state", "method": {"name": "r²SCAN", "program": "ABINIT 10.8.3", "in_general": "The crystal is relaxed with density functional theory in ABINIT, a plane-wave PAW code, using r²SCAN, a meta-GGA functional, with spin. DFT starts from a learned potential's guess (PET-MAD or PET-OMat) where that lies near the starting structure, and from the starting structure too where the guess goes far. A few collinear magnetic orders are tried wherever a moment survives, and the relaxation keeps the starting symmetry unless such an order lowers it. All this is at 0 K, for perfectly ordered crystals, without zero-point energy, spin–orbit coupling, a Hubbard U or long-range dispersion forces. ABINIT's PAW files are the JTH set, which was made with PBE.", "caveats": ["Spin–orbit coupling, which is left out, may narrow or close this gap. In our tests on 257 tellurides, pooled over methods from PBE and r²SCAN to hybrids and G₀W₀, it took 0.2 eV off the gap in the median, and up to 0.6."]}, "structure": {"cell": {"a": 6.372}, "sites": [["Sn", "4a", 0, 0, 0], ["Te", "4b", 0.5, 0.5, 0.5]], "relaxed_in": "r²SCAN", "starting_structure": "a measured one from the Crystallography Open Database", "before_relaxation": {"space_group": "Fm-3m", "cell": {"a": 6.32}, "sites": [["Sn", "4a", 0, 0, 0], ["Te", "4b", 0.5, 0.5, 0.5]]}}, "values": {"volume_Å3_per_atom": 32.34, "density_g_per_cm3": 6.32, "formation_energy_eV_per_atom": -0.27, "band_gap_eV": 0.1, "least_direct_gap_eV": 0.1, "magnetic_order": "none"}, "measured": ["Measured at an unlisted temperature: a = 6.320 Å (Russian Journal of Inorganic Chemistry 31, 729, 1986; COD 4031692). The relaxed volume is 2.5% larger."], "notes_on_the_results": {"notes": ["Relaxed SnTe: space group Fm-3m, 2 atoms in the primitive cell, 32.34 Å³ per atom, 6.32 g/cm³", "Neighbours: Sn has 6 Te at 3.19 Å [SnTe₆ octahedron]. Te has 6 Sn at 3.19 Å.", "Formation energy: −0.270 eV per atom, from grey Sn (space group Fd-3m) and trigonal Te (space group P3_121).", "Magnetism: no moments survive from a start with parallel spins.", "Band gap (r²SCAN): 0.10 eV, direct, at L. Spin–orbit coupling, which is left out, may narrow or close this gap. In our tests on 257 tellurides, pooled over methods from PBE and r²SCAN to hybrids and G₀W₀, it took 0.2 eV off the gap in the median, and up to 0.6."]}, "run_times": {"this_calculation": ["ABINIT, r²SCAN single point, 2 runs (2 atoms): 27 s (4×4×4 k-mesh, spin-polarised, light settings) and 28 s (7×7×7 k-mesh) on 16 vCPUs (Intel Xeon).", "The learned potential PET-OMat, finite-difference Hessian to precondition DFT's relaxation (2 atoms): 11 s on 4 vCPUs (AMD EPYC).", "ABINIT, r²SCAN relaxation (2 atoms, 5×5×5 k-mesh, 3 steps): 60 s on 16 vCPUs (Intel Xeon).", "ABINIT, r²SCAN single point with band energies (2 atoms, 7×7×7 k-mesh, bands at 91 k-points): 39 s on 16 vCPUs (Intel Xeon).", "Together these used 42 vCPU-minutes."]}}